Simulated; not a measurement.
{"formula": "Cs2FeCl5", "space_group": "P2_1/c", "property": "electric field gradients and quadrupole couplings", "method": {"name": "r²SCAN+U+rVV10 (U = 2.5 eV on Fe)", "program": "dft", "known_error": "In our tests on 74 crystals, none a known magnet or with a U, 83 quadrupole couplings lay typically 10% from the measured ones, but small ones can be far off, and in four salts with nearly degenerate d orbitals Fe's Mössbauer splittings were mostly 1.6 to 3 times too large."}, "notes": ["The gradients are for atoms at rest. Vzz is the tensor's principal value of largest size. A coupling is the size of eQVzz/h, for the isotope's tabulated quadrupole moment Q (Stone, IAEA, INDC(NDS)-0833, 2021). A site's number counts its element's sites in the structure's order.", "The gradients are those of the magnetic state, whose order, uneven filling of the orbitals or slight distortion can give a site a gradient or an asymmetry that the structure's symmetry forbids. Where it makes a site's atoms differ, the largest is given. An NQR line leaves out the hyperfine field of that order, which would split it.", "The remaining notes are on the crystal's structure and ground state.", "In our tests on five chlorides and bromides, the gap in r²SCAN with a U was up to 1.5 eV too narrow.", "r²SCAN+U+rVV10 can choose the wrong magnetic order, or give one to a crystal that really has none."], "caution": "The crystal's structure or ground state is in some doubt; see the notes after the results.", "values": {"sites": {"Cs1": {"Vzz_1e21_V_per_m2": 9.69, "asymmetry": 0.13, "isotope": "133Cs", "quadrupole_coupling_size_MHz": 0.803, "highest_NQR_line_MHz": 0.172}, "Cs2": {"Vzz_1e21_V_per_m2": -5.21, "asymmetry": 0.38, "isotope": "133Cs", "quadrupole_coupling_size_MHz": 0.432, "highest_NQR_line_MHz": 0.091}, "Fe": {"Vzz_1e21_V_per_m2": -1.02, "asymmetry": 0.51}, "Cl1": {"Vzz_1e21_V_per_m2": -0.96, "asymmetry": 0.57, "Vzz_axis": "towards a neighbouring Cl", "isotope": "35Cl", "quadrupole_coupling_size_MHz": 1.89, "highest_NQR_line_MHz": 0.996}, "Cl2": {"Vzz_1e21_V_per_m2": 9.6, "asymmetry": 0.1, "Vzz_axis": "towards a neighbouring Fe", "isotope": "35Cl", "quadrupole_coupling_size_MHz": 19.0, "highest_NQR_line_MHz": 9.5}, "Cl3": {"Vzz_1e21_V_per_m2": 9.94, "asymmetry": 0.07, "Vzz_axis": "towards a neighbouring Fe", "isotope": "35Cl", "quadrupole_coupling_size_MHz": 19.6, "highest_NQR_line_MHz": 9.83}, "Cl4": {"Vzz_1e21_V_per_m2": 9.99, "asymmetry": 0.04, "Vzz_axis": "towards a neighbouring Fe", "isotope": "35Cl", "quadrupole_coupling_size_MHz": 19.7, "highest_NQR_line_MHz": 9.87}, "Cl5": {"Vzz_1e21_V_per_m2": 9.75, "asymmetry": 0.08, "Vzz_axis": "towards a neighbouring Fe", "isotope": "35Cl", "quadrupole_coupling_size_MHz": 19.3, "highest_NQR_line_MHz": 9.64}}}, "structure": {"cell": {"a": 13.038, "b": 8.752, "c": 9.654, "beta": 102.62}, "sites": [["Cs", "4e", 0.0127, -0.0119, 0.2576], ["Cs", "4e", 0.3455, 0.1696, 0.0849], ["Fe", "4e", 0.3134, 0.6665, 0.0746], ["Cl", "4e", 0.0935, 0.2494, 1.026], ["Cl", "4e", 0.1774, 0.8205, 0.0298], ["Cl", "4e", 0.3111, -0.0174, 0.3889], ["Cl", "4e", 0.3043, -0.0227, 0.7591], ["Cl", "4e", 0.4616, 0.7, 0.6216]], "relaxed_in": "r²SCAN+U+rVV10 (U = 2.5 eV on Fe)", "starting_structure": "a calculated one from the Alexandria database"}, "ground_state": {"method": "r²SCAN+U+rVV10", "program": "dft", "energy_above_hull_meV_per_atom": 65, "magnetic_order": "antiferromagnetic"}, "notes_on_the_results": {"notes": ["By Löwdin's projections, Cl3's p orbital along the axis of Vzz holds 1.73 electrons, and the two across it 1.88 each on average; Cl4's p orbital along the axis of Vzz holds 1.73 electrons, and the two across it 1.88 each on average; Cl5's p orbital along the axis of Vzz holds 1.73 electrons, and the two across it 1.88 each on average. These counts move charge from anions to cations, so they compare only between sites with like neighbours, and to about 0.03 electron. In our tests an imbalance of under 0.2 electron followed the gradient poorly.", "The remaining notes are on the crystal's structure and ground state.", "The crystal's relaxation moved far from the starting structure."]}, "run_times": {"this_property": ["r²SCAN+U+rVV10 single point with electric field gradients (32 atoms, 36 k-points, spin-polarised): 2.8 min on 16 vCPUs (Intel Xeon).", "r²SCAN+U+rVV10 single point (32 atoms, 36 k-points, spin-polarised): 1.7 min on 16 vCPUs (AMD EPYC).", "Together these used 72 vCPU-minutes."]}}